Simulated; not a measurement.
{"fragment": "Ru(CH3C(CH)C(CH2)CH3)", "formula": "RuC6H9", "face": "Ru(10-15)", "about": "Part of a network of reactions for the thermal atomic layer deposition of Ru on itself. The slab was cut from the crystal at rev-vdW-DF2's lattice (a = 2.711, c = 4.276 Å), and is 7.2 Å thick, with its lowest 50% of atoms held. It has narrow (0001) terraces, between steps of both close-packed sorts. In rev-vdW-DF2's tests of this slab with Cl, CO and an adatom, a finer k-mesh than the energies' moved an energy of adsorption by up to 0.01 eV (0.6%), a wider cell (where the site was the same) by 0.01 eV (0.6%), and more held layers by 0.13 eV (7.0%), where the percentages are of those energies' mean size.", "method": "Plane-wave PAW DFT. rev-vdW-DF2 made the structures and vibrations, from starts that learned potentials proposed, and r²SCAN+rVV10, optB88-vdW and RPBE are single points on those structures. optB88-vdW is close kin to rev-vdW-DF2, so their agreement shows little, and RPBE has no dispersion, so it binds large fragments too weakly. A star marks what is adsorbed. Each fragment is alone in its cell on a clean face, where a film that grows is crowded and rough. Energies are electronic, with no zero-point energy unless they say so. The slab is Ru80, with its lowest 40 atoms held, in a cell of 1.35 nm² by 25 Å, with a dipole correction. Its k-mesh is 2×2 shifted for structures and 3×3 for energies, which are extrapolated from a Gaussian smearing of 0.2 eV. Each energy had a search for lower electronic states. rev-vdW-DF2's also tested for a magnet, and the other methods have spin only where it found one. Free molecules and solids were relaxed in rev-vdW-DF2 too, in cells and meshes of their own, and each method has one cutoff for them and the slab. Atoms count as bonded within 1.22 times the sum of their covalent radii plus 0.1 Å, and hollows of different stacking aren't told apart. Wavenumbers are with the slab held still, so by the reduced mass the stretch of a bond to one of its atoms is too low, by up to about half where that atom is much the lighter.", "search": "The learned potential PET-MAD relaxed 112 starts, which were made by docking it at random sites. It then tried 96 changes to the lowest. Another learned potential relaxed 144 more starts. DFT relaxed 5 of the proposed structures.", "known_errors": ["Against 9 binding energies of H, O and small molecules on Ru, Rh and Ir, derived from measurements, the mean absolute error was 0.33 eV (29% of the mean size) in rev-vdW-DF2, 0.49 (43%) in r²SCAN+rVV10, 0.33 (29%) in optB88-vdW and 0.29 (25%) in RPBE. In rev-vdW-DF2, all of them were too strong. RPBE's error is mostly that of NH₃ and two alkanes, which it binds too weakly or not at all. In rev-vdW-DF2, 7 differences between them of over 0.2 eV (0.61 on average) were 25% off, and 100% had the right sign. So rev-vdW-DF2 missed our pass mark (0.2 eV and 25%, with differences under 50% off and 85% right in sign). Trends between faces are barely tested. No measured case had a halogen, a precursor or a large ligand, or was on Mo or a compound.", "In all 26 whole reactions that were checked against tabulated enthalpies (of metal halides, carbonyls and RuO₄), all four methods put the way from the gaseous precursor to the film too far uphill, by a mean 1.6 to 1.9 eV a molecule (47% to 57% of the mean size). Their spread doesn't show this error, and how it's shared among the steps is unknown.", "A random 75 early fragments were searched again, about three times as hard and from another seed. In rev-vdW-DF2 that found a state over 0.1 eV lower (3% of a mean formation energy) in 6 of them, by at most 0.8 eV. The larger ones among them had had about 50 to 65 starts on PET-MAD, where later ones have 112."], "first_starts_that_became_something_else_on_PET-MAD": {"Ru* + CH3C(CH)C(CH2)CH3*": 2, "Ru(CH3C(C)C(CH2)CH3)* + H*": 1, "RuH(CH3C(CH)C(CH)CH3)*": 1, "Ru(CH3C(CH2)CCH3)C* + H*": 1}, "formation_energy_eV": {"reaction": "Ru(solid) + 6 CH4(g) → Ru(CH3C(CH)C(CH2)CH3)* + 7.5 H2(g)", "rev-vdW-DF2": 3.77, "r²SCAN+rVV10": 4.13, "optB88-vdW": 3.77, "RPBE": 5.9, "range": "2.13 eV, 48% of their mean size (0.36 eV without RPBE)", "signs": "agree"}, "in_rev-vdW-DF2": {"bonded": "Ru to 5 Ru; C to 1 Ru (×4)", "bonds_to_the_slab_Å": {"Ru1–Ru(s)": [2.44, 2.5, 2.57, 2.65, 2.73], "C2–Ru(s)": [2.17], "C4–Ru(s)": [2.44], "C9–Ru(s)": [2.22], "C10–Ru(s)": [2.17]}, "own_bonds_Å": {"Ru1–C2": 2.02, "C2–C4": 1.42, "C4–C5": 1.52, "C4–C9": 1.48, "C9–C10": 1.44, "C9–C13": 1.51}, "bader_charge_e": -0.33, "bader_charges_e": {"Ru1": 0.18, "C2": -0.36, "C4": -0.06, "C5": 0.03, "C9": -0.08, "C10": -0.17, "C13": 0.02}, "work_function_eV": {"clean": 4.87, "with_it": 4.36}, "d_band_centre_of_the_bonded_atoms_when_clean_eV": -1.45, "largest_move_of_a_slab_atom_Å": 0.1, "wavenumbers_cm-1": "44 79 99 138 159 185 196 210 246 267 310 321 366 380 419 509 539 589 698 708 739 879 902 961 969 984 1005 1033 1133 1224 1294 1329 1348 1359 1391 1410 1424 1429 1440 2857 2899 2916 2940 2960 2982 2990 3029 3037", "poses_and_their_eV_above_it_on_the_structures_mesh": [["Ru to 5 Ru; C to 1 Ru (×4)", 0.0], ["Ru to 5 Ru; C to 1 Ru", 0.43], ["Ru to 5 Ru; C to 2 Ru; H to 1 Ru; C to 1 Ru (×2)", 0.47]], "structure_Å": "Ru1 0.00 0.00 0.51; C2 1.39 -0.61 1.84; H3 1.11 -1.54 2.38; C4 2.64 -0.01 2.15; C5 3.65 -0.77 2.99; H6 4.67 -0.69 2.59; H7 3.66 -0.37 4.02; H8 3.39 -1.84 3.03; C9 2.86 1.44 1.98; C10 1.75 2.36 1.92; H11 0.76 2.06 2.28; H12 2.00 3.42 2.15; C13 4.23 1.99 2.31; H14 4.40 1.96 3.40; H15 4.32 3.04 1.99; H16 5.04 1.43 1.83; Ru(s) -0.17 1.47 -1.50; Ru(s) 0.15 -1.38 -1.51; Ru(s) -2.28 -0.20 -0.68; Ru(s) 2.09 1.65 -0.10; Ru(s) 2.37 -1.02 -0.06"}, "run_times": ["a search for a fragment's poses with the learned potential PET-MAD (96 atoms): 780 s on 16 vCPUs (AMD EPYC).", "relaxations with a learned potential, and not DFT (96 atoms): 32 s on one shared H100.", "rev-vdW-DF2 relaxation of a slab, 6 runs (80 to 96 atoms): 45 to 1,217 s each on 16 vCPUs (AMD EPYC, Intel Xeon).", "rev-vdW-DF2 single point on a slab, with a search for lower electronic states, 3 runs (80 to 96 atoms): 31 to 1,300 s each on 16 vCPUs (AMD EPYC, Intel Xeon).", "r²SCAN+rVV10 single point on a slab, with a search for lower electronic states, 2 runs (80 to 96 atoms): 170 to 848 s each on 16 vCPUs (AMD EPYC, Intel Xeon).", "optB88-vdW single point on a slab, with a search for lower electronic states, 2 runs (80 to 96 atoms): 45 to 70 s each on 16 vCPUs (AMD EPYC).", "RPBE single point on a slab, with a search for lower electronic states, 2 runs (80 to 96 atoms): 39 to 55 s each on 16 vCPUs (AMD EPYC).", "rev-vdW-DF2 force constants of an adsorbate by finite differences in the DFT code, 3 runs (96 atoms): 818 to 1,054 s each on 16 vCPUs (AMD EPYC)."]}